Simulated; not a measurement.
{"material": "Cmcm HfSi₂(021) on I4/m Nb₅Se₄(110)", "family": "joints between two conductors", "design": {"substrate": "Nb5Se4", "film": "HfSi2", "fit": 1}, "method": "One abrupt interface between two stoichiometric slabs in vacuum, at 0 K, with the film strained to the substrate. Indices are on the axes of each space group's standard setting. Each crystal was relaxed beforehand in r²SCAN+rVV10 in VASP. The learned potential PET-MAD ranked its faces and endings, and with D3 chose the arrangement, and but for magnetic metals and some other magnets set the film's thinning and inner displacements and each slab's far face, which DFT holds as they are. r²SCAN+rVV10 in our DFT code (PAW, 480 eV, dipole correction) relaxed up to 6 Å on each side of the interface, and the same atoms of each slab alone, for up to three pairs of endings. The values are those of the pair with the highest work of separation less the cost of its two cuts, which is the potential's less what the bare slabs gain in DFT.", "check_against_measurements": {"summary": "The works were compared with published values for 30 pairs. The 6 pairs of solid elements, whose values rest on estimated surface energies, were 0.27 J/m² off (root mean square), but the 24 of a metal on a carbide, nitride or boride, mostly measured as liquid drops and then raised by 28% (the median by which the solid metals' calculated surface energies exceed their liquids' measured surface tensions), were 1.3 J/m² too high on average, and their differences hardly beat predicting none (1.15 against 1.26 J/m²). The work functions of 41 faces, nearly all of elements, were 0.31 eV off, and 0.11 eV too low on average. Works between other compounds, and the distance, are unchecked. About a fifth of the library was added after this comparison: most of its magnets, ordered alloys and semimetals, every crystal of over 24 atoms, and those with Pr, Nd or a noble gas.", "properties": {"work of separation": {"bar": "missed, with an error in a change of 1.18 J/m², against a bar of 0.45 and 1.44 for predicting no change", "least_change_taken_as_resolved": "1.45 J/m²"}, "contact potential": {"bar": "missed, with an error in a change of 0.41 eV, against a bar of 0.30 and 0.82 for predicting no change", "least_change_taken_as_resolved": "0.45 eV"}}}, "warnings": ["Nothing tests how far the two crystals would react in time, or whether this interface could be grown. Other faces, endings or oxygen contents can give very different values."], "substrate": {"formula": "Nb5Se4", "space_group": "I4/m", "lattice_lengths_A": [9.904, 9.904, 3.444], "face": "(110)", "cells_in_the_ending": 1, "outer_planes_before_relaxing": "NbSe, Se at 0.8 Å, Nb at 1.9 Å, Nb at 2.4 Å", "on_the_relaxed_bare_face": "each element's outermost atom lies at a depth of 0.0 Å for Se and 0.5 Å for Nb", "bare_work_function_eV": 3.78}, "film": {"formula": "HfSi2", "space_group": "Cmcm", "lattice_lengths_A": [3.649, 14.542, 3.638], "face": "(021)", "cells_in_the_ending": 1, "outer_planes_before_relaxing": "Si, Si at 0.3 Å, Hf₂ at 1.2 Å, Si at 2.0 Å", "on_the_relaxed_bare_face": "each element's outermost atom lies at a depth of 0.0 Å for Si and 1.1 Å for Hf", "note": "The lattice lengths are the unstrained crystal's, and the bare levels the strained film's.", "bare_work_function_eV": 4.9}, "fit": "4 cells of HfSi₂(021) on 5 of Nb₅Se₄(110), with [100] along [1-1-1], in 120.6 Å² and 186 atoms; the film is strained by +3.4% and −1.7% in the plane and +0.1% along its normal", "values": {"work_of_separation_J_per_m2": 1.2, "shortest_distance_across_A": 2.49, "contact_potential_eV": 1.12}, "standard_errors": {}, "definitions": {"work_of_separation_J_per_m2": "The energy to part the interface into two relaxed slabs, with the film still strained.", "shortest_distance_across_A": "The shortest distance between an atom of the substrate and one of the film.", "contact_potential_eV": "The film's work function less the substrate's, on the bare faces that join."}, "search": ["the learned potential PET-MAD, with D3's dispersion, relaxed 32 placings, and has a work of separation of 1.49 J/m² for this one", "Nb₅Se₄ ends, before relaxing and in one cell of its face, in NbSe, Se at 0.8 Å, Nb at 1.9 Å, Nb at 2.4 Å", "HfSi₂ ends, before relaxing and in one cell of its face, in Si, Si at 0.3 Å, Hf₂ at 1.2 Å, Si at 2.0 Å"], "other_endings": [], "bonding": "shortest distance across 2.49 Å (Si–Nb, the film's atom first); contacts within 1.17 times their covalent radii and 0.7 Å of both atoms' shortest: Si–Nb 5.0 per nm² at 2.49–2.89 Å, Si–Se 1.7 per nm² at 2.51–2.64 Å, Hf–Se 1.7 per nm² at 2.92–3.34 Å, Hf–Nb 0.8 per nm² at 3.50 Å", "structure": {"cell_A": [[-1.722, 7.003, 0.0], [-15.499, -7.003, 0.0], [0.0, 0.0, 40.32]], "symbols": "Se Nb Se Nb Nb Nb Se Nb Se Se Nb Se Nb Nb Nb Se Nb Se Se Nb Se Nb Nb Nb Se Nb Se Se Nb Se Nb Nb Nb Se Nb Se Se Nb Se Nb Nb Nb Se Nb Se Se Nb Se Nb Nb Nb Se Nb Se Se Nb Se Nb Nb Nb Se Nb Se Se Nb Se Nb Nb Nb Se Nb Se Se Nb Se Nb Nb Nb Se Nb Se Se Nb Se Nb Nb Nb Se Nb Se Si Si Hf Hf Si Si Si Si Hf Hf Si Si Si Si Hf Hf Si Si Si Si Hf Hf Si Si Si Si Hf Hf Si Si Si Si Hf Hf Si Si Si Si Hf Hf Si Si Si Si Hf Hf Si Si Si Si Hf Hf Si Si Si Si Hf Hf Si Si Si Si Hf Hf Si Si Si Si Hf Hf Si Si Si Si Hf Hf Si Si Si Si Hf Hf Si Si Si Si Hf Hf Si Si Si Si Hf Hf Si Si", "substrate_atoms": 90, "positions_from_the_learned_potential_A": [[-8.61, -1.49, 7.31], [-10.33, 0.49, 7.74], [-10.33, -4.56, 8.0], [-10.33, -2.3, 9.25], [-12.05, -0.06, 9.72], [-10.33, 2.24, 10.1], [-8.61, -2.41, 11.3], [-10.33, -0.48, 11.92], [-12.06, 1.57, 12.05], [-10.33, -1.57, 14.29], [-12.06, 0.48, 14.42], [-10.34, 2.39, 15.0], [-8.59, -2.26, 16.18], [-13.69, 0.02, 16.6], [-12.01, 2.3, 17.09], [-10.26, -2.37, 18.26], [-8.62, -0.42, 19.2], [-10.34, 1.64, 19.07], [-5.17, -1.49, 7.31], [-6.89, 0.49, 7.74], [-8.61, 2.45, 8.0], [-6.89, -2.3, 9.25], [-8.61, -0.06, 9.72], [-6.89, 2.24, 10.1], [-6.89, 4.59, 11.3], [-6.89, -0.48, 11.92], [-8.61, 1.57, 12.05], [-6.89, -1.57, 14.29], [-8.61, 0.48, 14.42], [-6.88, 2.38, 15.09], [-5.21, -2.22, 16.17], [-10.32, 0.0, 16.67], [-8.71, 2.32, 17.06], [-6.91, -2.3, 18.28], [-5.17, -0.31, 18.85], [-6.94, 1.69, 18.81], [-3.44, 5.51, 7.31], [-3.44, 0.49, 7.74], [-5.16, 2.45, 8.0], [-5.17, 4.7, 9.25], [-5.17, -0.06, 9.72], [-3.44, 2.24, 10.1], [-3.44, 4.59, 11.3], [-3.44, -0.48, 11.92], [-5.17, 1.57, 12.05], [-5.17, 5.44, 14.29], [-5.17, 0.48, 14.42], [-3.44, 2.39, 15.03], [-3.44, 4.76, 16.2], [-6.91, 0.02, 16.63], [-5.07, 2.31, 17.11], [-5.22, 4.7, 18.23], [-1.89, -0.37, 18.84], [-3.46, 1.73, 19.24], [-15.5, -1.49, 7.31], [-15.5, -6.51, 7.74], [-1.72, 2.45, 8.0], [-1.72, 4.7, 9.25], [-1.72, -0.06, 9.72], [-15.5, -4.76, 10.1], [-15.5, -2.41, 11.3], [-1.72, 6.52, 11.92], [-1.72, 1.57, 12.05], [-1.72, 5.44, 14.29], [-1.72, 0.48, 14.42], [-15.51, -4.62, 15.11], [-15.52, -2.22, 16.2], [-3.47, 0.02, 16.6], [-1.82, 2.31, 17.17], [-1.77, 4.72, 18.31], [-15.42, -0.4, 18.62], [-15.51, -5.42, 18.96], [-12.06, -1.49, 7.31], [-13.78, 0.49, 7.74], [-13.78, -4.56, 8.0], [-13.78, -2.3, 9.25], [-15.5, -0.06, 9.72], [-12.05, -4.76, 10.1], [-12.06, -2.41, 11.3], [-13.78, -0.48, 11.92], [-13.78, -5.44, 12.05], [-13.78, -1.57, 14.29], [-15.5, 0.48, 14.42], [-12.05, -4.62, 15.05], [-12.01, -2.25, 16.19], [-0.06, 0.02, 16.62], [-13.72, -4.75, 17.12], [-13.71, -2.36, 18.23], [-11.91, -0.47, 18.92], [-11.97, -5.37, 19.04], [-10.66, -4.73, 33.01], [-8.56, 3.05, 32.58], [-12.86, -3.36, 31.88], [-9.32, -2.61, 31.74], [-6.6, -2.05, 31.07], [-10.84, -4.76, 30.69], [-10.39, 2.68, 29.75], [-13.9, -3.59, 29.34], [-11.23, -3.01, 28.69], [-7.61, -2.25, 28.43], [-12.68, -5.17, 27.76], [-11.0, 2.58, 27.42], [-8.8, 3.02, 26.48], [-12.27, -3.22, 26.11], [-9.6, -2.65, 25.43], [-13.74, -5.38, 25.22], [-11.05, -4.81, 24.5], [-9.36, 2.93, 24.17], [-14.05, -3.62, 23.26], [-10.66, -2.81, 22.79], [-7.9, -2.32, 22.2], [-12.1, -5.01, 21.93], [-11.13, 2.61, 21.38], [-7.43, 3.35, 20.94], [-2.92, -1.22, 33.01], [-16.31, -0.45, 32.58], [-5.11, 0.14, 31.88], [-1.57, 0.9, 31.74], [-14.35, -5.55, 31.07], [-3.09, -1.26, 30.69], [-2.64, 6.19, 29.75], [-6.15, -0.08, 29.34], [-3.48, 0.49, 28.69], [-15.36, -5.75, 28.43], [-4.93, -1.67, 27.76], [-3.25, 6.08, 27.42], [-16.55, -0.48, 26.48], [-4.54, 0.27, 26.13], [-1.86, 0.84, 25.45], [-6.0, -1.9, 25.22], [-3.32, -1.32, 24.53], [-1.6, 6.44, 24.16], [-6.3, -0.14, 23.25], [-2.87, 0.61, 22.83], [-15.64, -5.77, 22.18], [-4.35, -1.54, 21.95], [-3.38, 6.05, 21.36], [-15.26, -0.2, 21.09], [-11.53, -1.22, 33.01], [-7.7, -0.45, 32.58], [-13.72, 0.14, 31.88], [-10.18, 0.9, 31.74], [-7.46, 1.46, 31.07], [-11.7, -1.26, 30.69], [-9.53, -0.82, 29.75], [-14.76, -0.08, 29.34], [-12.09, 0.49, 28.69], [-8.48, 1.26, 28.43], [-13.54, -1.67, 27.76], [-10.14, -0.92, 27.42], [-7.94, -0.48, 26.48], [-13.14, 0.28, 26.11], [-10.46, 0.85, 25.44], [-14.6, -1.9, 25.22], [-11.91, -1.31, 24.5], [-8.51, -0.57, 24.14], [-14.84, -0.1, 23.31], [-11.45, 0.64, 22.76], [-8.73, 1.23, 22.21], [-12.97, -1.52, 21.95], [-10.34, -0.92, 21.2], [-6.65, -0.24, 20.96], [-3.78, 2.28, 33.01], [-15.45, -3.95, 32.58], [-5.97, 3.64, 31.88], [-2.43, 4.4, 31.74], [-15.21, -2.05, 31.07], [-3.95, 2.24, 30.69], [-1.78, 2.68, 29.75], [-7.01, 3.42, 29.34], [-4.34, 3.99, 28.69], [-16.23, -2.25, 28.43], [-5.79, 1.83, 27.76], [-2.39, 2.58, 27.42], [-15.69, -3.98, 26.48], [-5.4, 3.77, 26.13], [-2.72, 4.35, 25.44], [-6.85, 1.61, 25.21], [-4.18, 2.18, 24.54], [-0.75, 2.92, 24.17], [-7.18, 3.38, 23.25], [-3.76, 4.16, 22.82], [-16.46, -2.3, 22.24], [-5.23, 1.95, 22.02], [-2.52, 2.57, 21.47], [-14.32, -3.63, 20.96]], "relaxed_positions_A": [[-8.61, -1.49, 7.31], [-10.33, 0.49, 7.74], [-10.33, -4.56, 8.0], [-10.33, -2.3, 9.25], [-12.05, -0.06, 9.72], [-10.33, 2.24, 10.1], [-8.61, -2.41, 11.3], [-10.33, -0.48, 11.92], [-12.06, 1.57, 12.05], [-10.33, -1.57, 14.29], [-12.06, 0.48, 14.42], [-10.34, 2.42, 15.04], [-8.59, -2.24, 16.2], [-13.71, 0.03, 16.62], [-12.02, 2.26, 17.13], [-10.28, -2.37, 18.25], [-8.67, -0.44, 19.25], [-10.34, 1.63, 19.14], [-5.17, -1.49, 7.31], [-6.89, 0.49, 7.74], [-8.61, 2.45, 8.0], [-6.89, -2.3, 9.25], [-8.61, -0.06, 9.72], [-6.89, 2.24, 10.1], [-6.89, 4.59, 11.3], [-6.89, -0.48, 11.92], [-8.61, 1.57, 12.05], [-6.89, -1.57, 14.29], [-8.61, 0.48, 14.42], [-6.87, 2.39, 15.16], [-5.22, -2.21, 16.22], [-10.33, 0.01, 16.68], [-8.72, 2.33, 17.11], [-6.94, -2.27, 18.3], [-5.14, -0.26, 18.86], [-6.96, 1.65, 18.85], [-3.44, 5.51, 7.31], [-3.44, 0.49, 7.74], [-5.16, 2.45, 8.0], [-5.17, 4.7, 9.25], [-5.17, -0.06, 9.72], [-3.44, 2.24, 10.1], [-3.44, 4.59, 11.3], [-3.44, -0.48, 11.92], [-5.17, 1.57, 12.05], [-5.17, 5.44, 14.29], [-5.17, 0.48, 14.42], [-3.42, 2.42, 15.07], [-3.45, 4.78, 16.22], [-6.91, 0.03, 16.66], [-5.04, 2.3, 17.16], [-5.23, 4.69, 18.25], [-1.94, -0.35, 18.88], [-3.46, 1.76, 19.37], [-15.5, -1.49, 7.31], [-15.5, -6.51, 7.74], [-1.72, 2.45, 8.0], [-1.72, 4.7, 9.25], [-1.72, -0.06, 9.72], [-15.5, -4.76, 10.1], [-15.5, -2.41, 11.3], [-1.72, 6.52, 11.92], [-1.72, 1.57, 12.05], [-1.72, 5.44, 14.29], [-1.72, 0.48, 14.42], [-15.5, -4.61, 15.2], [-15.49, -2.18, 16.22], [-3.46, 0.03, 16.62], [-1.85, 2.29, 17.22], [-1.77, 4.74, 18.31], [-15.37, -0.39, 18.67], [-15.51, -5.49, 19.0], [-12.06, -1.49, 7.31], [-13.78, 0.49, 7.74], [-13.78, -4.56, 8.0], [-13.78, -2.3, 9.25], [-15.5, -0.06, 9.72], [-12.05, -4.76, 10.1], [-12.06, -2.41, 11.3], [-13.78, -0.48, 11.92], [-13.78, -5.44, 12.05], [-13.78, -1.57, 14.29], [-15.5, 0.48, 14.42], [-12.05, -4.6, 15.08], [-12.02, -2.23, 16.19], [-0.04, 0.03, 16.66], [-13.68, -4.76, 17.17], [-13.71, -2.37, 18.24], [-11.95, -0.45, 18.89], [-11.94, -5.39, 19.12], [-10.62, -4.72, 33.12], [-8.52, 3.05, 32.69], [-12.81, -3.36, 32.0], [-9.28, -2.6, 31.85], [-6.55, -2.04, 31.19], [-10.79, -4.76, 30.81], [-10.34, 2.69, 29.87], [-13.86, -3.58, 29.45], [-11.18, -3.01, 28.81], [-7.57, -2.24, 28.55], [-12.63, -5.17, 27.88], [-10.96, 2.58, 27.53], [-8.76, 3.02, 26.59], [-12.23, -3.22, 26.22], [-9.57, -2.65, 25.55], [-13.71, -5.38, 25.32], [-11.02, -4.79, 24.59], [-9.35, 2.92, 24.28], [-14.08, -3.62, 23.36], [-10.63, -2.8, 22.89], [-7.88, -2.34, 22.3], [-12.09, -5.03, 22.02], [-11.15, 2.62, 21.45], [-7.44, 3.32, 21.05], [-2.87, -1.22, 33.12], [-16.27, -0.45, 32.69], [-5.06, 0.14, 32.0], [-1.53, 0.9, 31.85], [-14.3, -5.54, 31.19], [-3.04, -1.25, 30.81], [-2.59, 6.19, 29.87], [-6.11, -0.08, 29.45], [-3.43, 0.5, 28.81], [-15.32, -5.74, 28.55], [-4.88, -1.66, 27.88], [-3.21, 6.09, 27.53], [-16.51, -0.48, 26.59], [-4.5, 0.27, 26.23], [-1.83, 0.84, 25.56], [-5.99, -1.89, 25.32], [-3.31, -1.31, 24.63], [-1.58, 6.44, 24.28], [-6.33, -0.14, 23.31], [-2.88, 0.6, 22.92], [-15.62, -5.79, 22.32], [-4.37, -1.55, 22.06], [-3.4, 6.04, 21.43], [-15.27, -0.22, 21.16], [-11.48, -1.22, 33.12], [-7.66, -0.45, 32.69], [-13.67, 0.14, 32.0], [-10.14, 0.9, 31.85], [-7.41, 1.46, 31.19], [-11.65, -1.25, 30.81], [-9.48, -0.81, 29.87], [-14.72, -0.08, 29.45], [-12.04, 0.5, 28.81], [-8.43, 1.26, 28.55], [-13.49, -1.66, 27.88], [-10.1, -0.92, 27.53], [-7.9, -0.48, 26.59], [-13.1, 0.28, 26.22], [-10.42, 0.85, 25.56], [-14.57, -1.89, 25.31], [-11.87, -1.3, 24.59], [-8.49, -0.57, 24.25], [-14.89, -0.1, 23.38], [-11.44, 0.66, 22.88], [-8.71, 1.23, 22.29], [-12.98, -1.51, 22.06], [-10.37, -0.92, 21.26], [-6.67, -0.26, 21.0], [-3.73, 2.28, 33.12], [-15.41, -3.95, 32.69], [-5.92, 3.64, 32.0], [-2.39, 4.4, 31.85], [-15.16, -2.04, 31.19], [-3.9, 2.25, 30.81], [-1.73, 2.69, 29.87], [-6.97, 3.42, 29.45], [-4.29, 4.0, 28.81], [-16.18, -2.24, 28.55], [-5.74, 1.84, 27.88], [-2.35, 2.58, 27.53], [-15.65, -3.98, 26.59], [-5.37, 3.77, 26.23], [-2.69, 4.34, 25.55], [-6.83, 1.6, 25.31], [-4.16, 2.18, 24.62], [-0.73, 2.92, 24.28], [-7.21, 3.37, 23.36], [-3.75, 4.15, 22.9], [-16.47, -2.3, 22.36], [-5.24, 1.95, 22.13], [-2.51, 2.57, 21.55], [-14.32, -3.65, 21.07]], "largest_force_eV_per_A": 0.05}, "run_times": ["structure search with the learned potential PET-MAD and D3 (186 atoms): 269 s on 16 vCPUs (AMD EPYC).", "r²SCAN+rVV10 relaxation of a slab in our DFT code, 3 runs (90 to 186 atoms): 162 to 736 s each on 16 vCPUs (Intel Xeon).", "r²SCAN+rVV10 single point of a slab in our DFT code (186 atoms): 221 s on 60 vCPUs (AMD EPYC).", "r²SCAN+rVV10 single point of a slab in our DFT code, 2 runs (90 to 96 atoms): 233 to 254 s each on 16 vCPUs (Intel Xeon)."]}